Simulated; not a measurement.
{"material": "Tl(0001) on TaC(110) (rock salt structure)", "family": "metal films on conducting carbides and nitrides", "design": {"metal": "Tl(0001)", "substrate": "TaC(110)"}, "interface": "Tl(0001) on TaC(110) (rock salt structure)", "metal_structure": "hcp", "model": "A clean film on a clean face, at 0 K. It is strained to a common cell with at least six of its atoms to a layer, and never to a smaller one or a multiple of that, even where the two lattices match, so it usually meets the face at many different sites. The work of adhesion is the work to part them, or twice the metal's surface energy if that is less. The contact angle follows from it by the Young–Dupré equation.", "method": "r²SCAN+rVV10 with PAW at 450 eV, in the DFT code. The learned potential PET-MAD searched for the face's reconstruction and the film's placing, and DFT relaxed the lowest that it found, with the ceramic's lower half held and the film's outer layers rigid. There is no dipole correction. Each material's crystal and surface energy, and an insulator's band edges, were calculated once beforehand, and aren't among this design's timed runs.", "check_against_measurements": {"summary": "The work of adhesion was compared with published wetting, mostly read at second hand (Samsonov 1980, Xiao 1996, Nicholas 1998, Frage 2002, and others). Nearly all is of liquid drops, whose works were divided by 0.78, the median ratio of the liquids' measured tensions to the calculated surface energies. Only six pairs on these crystals were scored, too few for a verdict. Changes between Ag, Cu, Co and Ni on TiN were 0.89 J/m² off, against 1.68 for predicting none. The one change of substrate was 2.7 J/m² off, against a single doubtful angle for Co on ZrN, so the least change is supported only for a change of metal. On TiN and TiC, Ag, Cu, Co and Sn came out 0.5 to 1.2 J/m² too high. Pairs that reacted in the laboratory or were disputed were left out, though some are allowed here, such as Co on TiC. The angle was not scored, and the height is unchecked. Those six are all on the rock salt structure. Two that were found later, Cu on Mo₂C and Ag on Ti₂SnC, were missed by 0.1 and 0.2 J/m². The second was calculated to wet fully, so its value is just twice silver's surface energy. The other structures are unchecked, as are films of Sb, Bi and compounds.", "properties": {"work of adhesion": {"bar": "missed, with an error in a change of 1.30 J/m² where at most 0.45 was allowed, on 4 independent changes where 8 were needed", "least_change_taken_as_resolved": "1.5 J/m²"}}}, "work_of_adhesion_J_per_m2": 0.94, "work_to_part_J_per_m2": 1.94, "work_to_part_before_sides_relax_J_per_m2": 2.06, "work_to_part_by_PET_MAD_J_per_m2": 1.61, "given_back_as_sides_relax_J_per_m2": {"film": 0.07, "ceramic": 0.05}, "contact_angle_degrees": 0, "metal_surface_energy_J_per_m2": 0.47, "ceramic_surface_energy_mean_of_both_faces_J_per_m2": 3.75, "first_layer_above_highest_ceramic_atom_angstrom": 2.28, "first_layer_to_nearest_ceramic_atom": {"Tl–C": {"least_angstrom": 2.6, "mean_angstrom": 3.02, "film_atoms": 8, "film_atoms_near_the_least": 4, "near_means_within_angstrom": 0.35}, "Tl–Ta": {"least_angstrom": 3.07, "mean_angstrom": 3.15, "film_atoms": 8, "film_atoms_near_the_least": 8, "near_means_within_angstrom": 0.35}}, "in_the_top_angstrom_of_a_cell_of_the_bare_face": "1 C and 1 Ta", "area_angstrom2": 84.2, "film_principal_strains": [0.0424, -0.0425], "angle_as_laid_between_film_shortest_in_plane_bond_and_face_shortest_repeat_degrees": 27.9, "k_mesh": [4, 2, 1], "structure_relaxed_by_PET_MAD": {"cell_angstrom": [[6.299, 0.0, 0.0], [0.0, 13.363, 0.0], [0.0, 0.0, 29.693]], "elements": ["C", "C", "C", "C", "C", "C", "Ta", "Ta", "Ta", "Ta", "Ta", "Ta", "C", "C", "C", "C", "C", "C", "Ta", "Ta", "Ta", "Ta", "Ta", "Ta", "C", "C", "C", "C", "C", "C", "Ta", "Ta", "Ta", "Ta", "Ta", "Ta", "C", "C", "C", "C", "C", "C", "Ta", "Ta", "Ta", "Ta", "Ta", "Ta", "C", "C", "C", "C", "C", "C", "Ta", "Ta", "Ta", "Ta", "Ta", "Ta", "C", "C", "C", "C", "C", "C", "Ta", "Ta", "Ta", "Ta", "Ta", "Ta", "Tl", "Tl", "Tl", "Tl", "Tl", "Tl", "Tl", "Tl", "Tl", "Tl", "Tl", "Tl", "Tl", "Tl", "Tl", "Tl", "Tl", "Tl", "Tl", "Tl", "Tl", "Tl", "Tl", "Tl", "Tl", "Tl", "Tl", "Tl", "Tl", "Tl", "Tl", "Tl"], "positions_angstrom": [[0.0, 2.229, 5.5], [0.0, 6.683, 5.5], [0.0, 11.137, 5.5], [3.15, 2.229, 5.5], [3.15, 6.683, 5.5], [3.15, 11.137, 5.5], [0.0, 0.002, 5.688], [0.0, 4.456, 5.688], [0.0, 8.911, 5.688], [3.15, 0.002, 5.688], [3.15, 4.456, 5.688], [3.15, 8.911, 5.688], [1.575, 0.002, 7.068], [1.575, 4.456, 7.068], [1.575, 8.91, 7.068], [4.725, 0.002, 7.068], [4.725, 4.456, 7.068], [4.725, 8.91, 7.068], [1.575, 2.229, 6.974], [1.575, 6.683, 6.974], [1.575, 11.138, 6.974], [4.725, 2.229, 6.974], [4.725, 6.683, 6.974], [4.725, 11.138, 6.974], [0.0, 2.227, 8.652], [0.0, 6.681, 8.652], [0.0, 11.136, 8.652], [3.15, 2.227, 8.652], [3.15, 6.681, 8.652], [3.15, 11.136, 8.652], [0.0, 0.0, 8.652], [0.0, 4.454, 8.652], [0.0, 8.908, 8.652], [3.15, 0.0, 8.652], [3.15, 4.454, 8.652], [3.15, 8.908, 8.652], [1.569, 0.001, 10.222], [1.579, 4.455, 10.222], [1.574, 8.909, 10.226], [4.728, 0.001, 10.222], [4.719, 4.455, 10.222], [4.724, 8.91, 10.226], [1.576, 2.227, 10.222], [1.571, 6.682, 10.221], [1.581, 11.135, 10.224], [4.726, 2.228, 10.222], [4.731, 6.683, 10.224], [4.721, 11.135, 10.221], [-0.0, 2.225, 11.837], [-0.0, 6.683, 11.829], [-0.0, 11.138, 11.842], [3.149, 2.23, 11.837], [3.15, 6.679, 11.842], [3.15, 11.135, 11.829], [0.0, -0.001, 11.89], [-0.002, 4.452, 11.824], [-0.002, 8.916, 11.859], [3.147, 0.006, 11.824], [3.15, 4.456, 11.89], [3.148, 8.903, 11.859], [1.572, 0.001, 13.386], [1.578, 4.448, 13.385], [1.576, 8.909, 13.396], [4.728, 0.003, 13.385], [4.721, 4.45, 13.385], [4.725, 8.905, 13.396], [1.572, 2.23, 13.253], [1.565, 6.678, 13.25], [1.58, 11.143, 13.249], [4.722, 2.231, 13.252], [4.729, 6.682, 13.25], [4.714, 11.147, 13.25], [9.463, 16.422, 15.836], [6.324, 18.078, 15.427], [9.458, 19.713, 15.922], [6.348, 21.628, 15.555], [9.496, 22.926, 15.551], [6.308, 24.844, 15.922], [9.474, 13.116, 15.428], [6.313, 14.773, 15.836], [10.99, 14.731, 18.643], [7.84, 16.446, 18.648], [11.032, 18.069, 18.445], [7.835, 19.77, 18.662], [11.004, 21.435, 18.565], [7.854, 23.102, 18.559], [10.983, 24.768, 18.663], [7.88, 13.108, 18.449], [9.68, 16.449, 21.435], [6.53, 18.119, 21.435], [9.68, 19.79, 21.435], [6.53, 21.46, 21.435], [9.68, 23.13, 21.435], [6.53, 24.801, 21.435], [9.68, 13.108, 21.435], [6.53, 14.778, 21.435], [10.73, 14.778, 24.193], [7.58, 16.449, 24.193], [10.73, 18.119, 24.193], [7.58, 19.79, 24.193], [10.73, 21.46, 24.193], [7.58, 23.13, 24.193], [10.73, 24.801, 24.193], [7.58, 13.108, 24.193]]}, "structure_relaxed_by_DFT": {"cell_angstrom": [[6.299, 0.0, 0.0], [0.0, 13.363, 0.0], [0.0, 0.0, 29.693]], "elements": ["C", "C", "C", "C", "C", "C", "Ta", "Ta", "Ta", "Ta", "Ta", "Ta", "C", "C", "C", "C", "C", "C", "Ta", "Ta", "Ta", "Ta", "Ta", "Ta", "C", "C", "C", "C", "C", "C", "Ta", "Ta", "Ta", "Ta", "Ta", "Ta", "C", "C", "C", "C", "C", "C", "Ta", "Ta", "Ta", "Ta", "Ta", "Ta", "C", "C", "C", "C", "C", "C", "Ta", "Ta", "Ta", "Ta", "Ta", "Ta", "C", "C", "C", "C", "C", "C", "Ta", "Ta", "Ta", "Ta", "Ta", "Ta", "Tl", "Tl", "Tl", "Tl", "Tl", "Tl", "Tl", "Tl", "Tl", "Tl", "Tl", "Tl", "Tl", "Tl", "Tl", "Tl", "Tl", "Tl", "Tl", "Tl", "Tl", "Tl", "Tl", "Tl", "Tl", "Tl", "Tl", "Tl", "Tl", "Tl", "Tl", "Tl"], "positions_angstrom": [[0.0, 2.229, 5.5], [0.0, 6.683, 5.5], [0.0, 11.137, 5.5], [3.15, 2.229, 5.5], [3.15, 6.683, 5.5], [3.15, 11.137, 5.5], [0.0, 0.002, 5.688], [0.0, 4.456, 5.688], [0.0, 8.911, 5.688], [3.15, 0.002, 5.688], [3.15, 4.456, 5.688], [3.15, 8.911, 5.688], [1.575, 0.002, 7.068], [1.575, 4.456, 7.068], [1.575, 8.91, 7.068], [4.725, 0.002, 7.068], [4.725, 4.456, 7.068], [4.725, 8.91, 7.068], [1.575, 2.229, 6.974], [1.575, 6.683, 6.974], [1.575, 11.138, 6.974], [4.725, 2.229, 6.974], [4.725, 6.683, 6.974], [4.725, 11.138, 6.974], [0.0, 2.227, 8.652], [0.0, 6.681, 8.652], [0.0, 11.136, 8.652], [3.15, 2.227, 8.652], [3.15, 6.681, 8.652], [3.15, 11.136, 8.652], [0.0, 0.0, 8.652], [0.0, 4.454, 8.652], [0.0, 8.908, 8.652], [3.15, 0.0, 8.652], [3.15, 4.454, 8.652], [3.15, 8.908, 8.652], [1.574, 0.003, 10.222], [1.579, 4.457, 10.223], [1.576, 8.91, 10.225], [4.729, 0.001, 10.223], [4.723, 4.456, 10.222], [4.726, 8.911, 10.225], [1.576, 2.231, 10.266], [1.582, 6.684, 10.268], [1.57, 11.138, 10.267], [4.725, 2.229, 10.266], [4.72, 6.684, 10.267], [4.732, 11.139, 10.268], [0.002, 2.23, 11.825], [0.001, 6.682, 11.818], [0.004, 11.138, 11.831], [3.152, 2.227, 11.825], [3.154, 6.682, 11.83], [3.151, 11.138, 11.818], [0.003, -0.004, 11.884], [-0.0, 4.447, 11.858], [0.002, 8.924, 11.876], [3.149, 0.009, 11.858], [3.153, 4.461, 11.884], [3.152, 8.895, 11.876], [1.58, 0.001, 13.373], [1.58, 4.454, 13.373], [1.579, 8.914, 13.381], [4.729, 0.004, 13.372], [4.729, 4.457, 13.373], [4.729, 8.906, 13.381], [1.575, 2.23, 13.248], [1.575, 6.677, 13.248], [1.579, 11.14, 13.247], [4.725, 2.226, 13.248], [4.728, 6.679, 13.247], [4.725, 11.143, 13.248], [9.47, 16.434, 15.756], [6.336, 18.095, 15.453], [9.454, 19.772, 15.872], [6.342, 21.522, 15.545], [9.492, 23.038, 15.55], [6.305, 24.787, 15.87], [9.486, 13.101, 15.452], [6.32, 14.764, 15.76], [10.854, 14.764, 18.434], [7.705, 16.446, 18.431], [10.888, 18.103, 18.336], [7.685, 19.79, 18.466], [10.902, 21.45, 18.366], [7.752, 23.123, 18.368], [10.834, 24.782, 18.466], [7.738, 13.107, 18.335], [9.651, 16.44, 21.076], [6.501, 18.11, 21.076], [9.651, 19.781, 21.076], [6.501, 21.451, 21.076], [9.651, 23.122, 21.076], [6.501, 24.792, 21.076], [9.651, 13.1, 21.076], [6.501, 14.77, 21.076], [10.701, 14.77, 23.834], [7.551, 16.44, 23.834], [10.701, 18.11, 23.834], [7.551, 19.781, 23.834], [10.701, 21.451, 23.834], [7.551, 23.122, 23.834], [10.701, 24.792, 23.834], [7.551, 13.099, 23.834]]}, "work_of_adhesion_is_capped": "The calculated work to part is larger than the metal's own work of cohesion, so the work of adhesion is the latter. The work to part is the interface's, and a margin of under about 0.1 J/m² doesn't settle which would break first.", "run_times": ["search of a film's placings with PET-MAD (104 atoms): 99 s on 16 vCPUs (AMD EPYC).", "r²SCAN+rVV10 relaxation of a slab, 5 runs (32 to 104 atoms): 57 to 395 s each on 16 vCPUs (AMD EPYC, Intel Xeon)."]}